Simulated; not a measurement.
{"formula": "AuAlS2", "space_group": "Cmme", "property": "effective masses", "method": {"name": "r²SCAN+rVV10 without spin–orbit coupling or phonons, as the bare bands' conductivity masses, averaged over each edge's carriers at 300 K", "program": "The DFT code and BoltzTraP2 26.3.1", "known_error": "In our tests against HSE06 with spin–orbit coupling, r²SCAN's mean masses were 8% off for the electrons of 12 semiconductors and 13% off for the holes of nine, which were mostly too light."}, "notes": ["The layers lie in the ab plane.", "A carrier's mass is the harmonic mean over directions.", "The distance to the next band is the least at one k-point, among the states within 0.1 eV of the edge.", "Spin–orbit coupling on its heavy atoms can change the masses markedly.", "Coordinates of k are in the reciprocal axes of the conventional cell.", "The remaining notes are on the crystal's structure and ground state.", "The gap in r²SCAN+rVV10 is typically 20 to 30% too narrow, by our tests."], "caution": "Some of these results are doubtful; see the notes after them.", "structure": {"cell": {"a": 6.013, "b": 14.176, "c": 4.238}, "sites": [["Au", "4g", 0, 0.25, 0.1699], ["Al", "4a", 0.25, 0, 0], ["S", "8m", 0, 0.0903, 0.2632]], "relaxed_in": "r²SCAN+rVV10", "starting_structure": "a calculated one from the Alexandria database"}, "values": {"electron_mass_mₑ": 0.41, "electron_masses_by_direction_mₑ": {"along b": 0.22, "along a": 0.5, "along c": 1.4}, "electron_mass_within_layers_mₑ": 0.31, "electron_density_of_states_mass_mₑ": 1.2, "effective_density_of_conduction_states_at_300_K_per_cm3": 3.3e+19, "conduction_bottom_at": "near k = (0.54, 0, 0.47)", "distance_to_the_next_conduction_band_eV": 0.27, "hole_mass_mₑ": 1.4, "hole_masses_by_direction_mₑ": {"along a": 0.96, "along c": 1.0, "along b": 15}, "hole_mass_within_layers_mₑ": 1.8, "hole_density_of_states_mass_mₑ": 2.5, "effective_density_of_valence_states_at_300_K_per_cm3": 1e+20, "valence_top_at": "zone-boundary point k = (0, 1, 0)", "distance_to_the_next_valence_band_eV": 0.2}, "ground_state": {"method": "r²SCAN+rVV10", "program": "dft", "energy_above_hull_meV_per_atom": 134, "magnetic_order": "none"}, "notes_on_the_results": {"notes": ["HSE06 puts the conduction bottom at zone-boundary point k = (0, 1, 0), so the electrons' masses may differ from these.", "HSE06 puts the valence top at Γ, so the holes' masses may differ from these.", "With spin–orbit coupling the valence top is at Γ, so the holes' masses may differ from these.", "The remaining notes are on the crystal's structure and ground state.", "The crystal's relaxation moved far from the starting structure.", "The crystal lies 134 meV per atom above another structure of this formula, one from OQMD in space group R-3m."]}, "run_times": {"this_property": ["r²SCAN+rVV10 single point with band energies, 2 runs (8 atoms, 48 k-points): 7 s (bands at 2 k-points) and 13 s (bands at 56 k-points) on 4 vCPUs (Intel Xeon).", "r²SCAN+rVV10 single point with band energies, 5 runs (8 atoms, 48 k-points): from 5 s (bands at 253 k-points) to 10 s (bands at 255 k-points) on 16 vCPUs (Intel Xeon), summing to 42 s.", "BoltzTraP2, band interpolation and Boltzmann transport (8 atoms, 4 bands, 808 irreducible k-points): 31 s on 4 vCPUs (AMD EPYC).", "Together these used 15 vCPU-minutes."]}}